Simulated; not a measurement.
{"series": "Ions by the loss of X from Al(NH2)2X, in the gas", "what_changes": "the ligand X", "about": "These values are gathered from the members' own records, and the series may have further members that aren't given here. A pair of members is compared in the methods that have both. The methods disagree on it if two put it in opposite orders, each by more than any stated margin, and it's otherwise too close to tell if one is within that margin. Signs are counted likewise. A percentage is null where the mean size is within the margin. Agreement between methods doesn't show that they're right.", "quantities": [{"quantity": "the threshold at 0 K of dissociative attachment, with the electron on what is lost, in eV", "methods_and_checks": ["A threshold is the least energy that an electron has to bring for the parts at rest, with no barrier or resonance calculated, and a negative one means that the step gives out energy. Single points in PySCF, in a triple-zeta basis with diffuse functions (quadruple zeta for CCSD(T)), on ωB97X-D3(BJ) structures, with a shared spin–orbit shift and, unless the value is vertical, zero-point energy. A member may never have been made. Each ion has the lowest form that any start reached. Other isomers weren't searched for, and may lie lower. Thresholds of attachment aren't checked against measurements."], "members": [{"member": "e⁻ + AlH(NH2)2 → Al(NH2)2 + H⁻ (X = H)", "ωB97M-V": 3.06, "PBE0-D3(BJ)": 2.93, "r²SCAN-D4": 2.87, "B2GP-PLYP-D3(BJ)": 3.13, "CCSD(T)": 3.01}, {"member": "e⁻ + AlMe(NH2)2 → Al(NH2)2 + CH3⁻ (X = Me)", "ωB97M-V": 3.72, "PBE0-D3(BJ)": 3.56, "r²SCAN-D4": 3.48, "B2GP-PLYP-D3(BJ)": 3.61, "CCSD(T)": 3.57}, {"member": "e⁻ + AlF(NH2)2 → Al(NH2)2 + F⁻ (X = F)", "ωB97M-V": 3.62, "PBE0-D3(BJ)": 3.39, "r²SCAN-D4": 3.45, "B2GP-PLYP-D3(BJ)": 3.49, "CCSD(T)": 3.57}, {"member": "e⁻ + AlCl(NH2)2 → Al(NH2)2 + Cl⁻ (X = Cl)", "ωB97M-V": 1.78, "PBE0-D3(BJ)": 1.59, "r²SCAN-D4": 1.59, "B2GP-PLYP-D3(BJ)": 1.68, "CCSD(T)": 1.72}, {"member": "e⁻ + Al(NH2)3 → Al(NH2)2 + NH2⁻ (X = NH2, amido)", "ωB97M-V": 4.03, "PBE0-D3(BJ)": 3.84, "r²SCAN-D4": 3.79, "B2GP-PLYP-D3(BJ)": 3.9, "CCSD(T)": 3.88}], "agreement": {"margin": 0.05, "all methods": {"on_each_member's_sign": {"agree": 5, "disagree": 0}, "on_each_pair's_order": {"agree": 9, "disagree": 0, "too_close_to_tell": 1}}, "PBE0-D3(BJ) against ωB97M-V": {"on_each_member's_sign": {"agree": 5, "disagree": 0}, "on_each_pair's_order": {"agree": 10, "disagree": 0}, "mean_difference": -0.18, "mean_absolute_difference_as_percent_of_the_mean_size": 5.6, "mean_absolute_difference_in_changes_between_members_as_percent_of_their_mean_size": 4.5}, "r²SCAN-D4 against ωB97M-V": {"on_each_member's_sign": {"agree": 5, "disagree": 0}, "on_each_pair's_order": {"agree": 9, "disagree": 0, "too_close_to_tell": 1}, "mean_difference": -0.206, "mean_absolute_difference_as_percent_of_the_mean_size": 6.4, "mean_absolute_difference_in_changes_between_members_as_percent_of_their_mean_size": 3.7}, "B2GP-PLYP-D3(BJ) against ωB97M-V": {"on_each_member's_sign": {"agree": 5, "disagree": 0}, "on_each_pair's_order": {"agree": 10, "disagree": 0}, "mean_difference": -0.08, "mean_absolute_difference_as_percent_of_the_mean_size": 3.3, "mean_absolute_difference_in_changes_between_members_as_percent_of_their_mean_size": 8.3}, "CCSD(T) against ωB97M-V": {"on_each_member's_sign": {"agree": 5, "disagree": 0}, "on_each_pair's_order": {"agree": 9, "disagree": 0, "too_close_to_tell": 1}, "mean_difference": -0.092, "mean_absolute_difference_as_percent_of_the_mean_size": 2.8, "mean_absolute_difference_in_changes_between_members_as_percent_of_their_mean_size": 5.8}}}, {"quantity": "the threshold at 0 K of dissociative ionisation, in eV", "methods_and_checks": ["A threshold is the least energy that an electron has to bring for the parts at rest, with no barrier or resonance calculated, and a negative one means that the step gives out energy. Single points in PySCF, in a triple-zeta basis with diffuse functions (quadruple zeta for CCSD(T)), on ωB97X-D3(BJ) structures, with a shared spin–orbit shift and, unless the value is vertical, zero-point energy. A member may never have been made. Each ion has the lowest form that any start reached. Other isomers weren't searched for, and may lie lower. The check that follows covers only the members that are marked as within it. On 16 measured thresholds of dissociative ionisation (of halomethanes, three hydrides and three carbonyls), ωB97M-V is off by a mean of 0.25 eV (2.1%), which passes the limit of 3% that was set beforehand, as do its trends."], "members": [{"member": "e⁻ + AlH(NH2)2 → Al(NH2)2⁺ + H + 2 e⁻ (X = H)", "ωB97M-V": 10.3, "PBE0-D3(BJ)": 10.23, "r²SCAN-D4": 10.31, "B2GP-PLYP-D3(BJ)": 10.25, "CCSD(T)": 10.38}, {"member": "e⁻ + AlMe(NH2)2 → Al(NH2)2⁺ + CH3 + 2 e⁻ (X = Me)", "ωB97M-V": 10.24, "PBE0-D3(BJ)": 10.2, "r²SCAN-D4": 10.11, "B2GP-PLYP-D3(BJ)": 10.17, "CCSD(T)": 10.28}, {"member": "e⁻ + AlF(NH2)2 → Al(NH2)2⁺ + F + 2 e⁻ (X = F)", "ωB97M-V": 13.42, "PBE0-D3(BJ)": 13.32, "r²SCAN-D4": 13.5, "B2GP-PLYP-D3(BJ)": 13.45, "CCSD(T)": 13.57}, {"member": "e⁻ + AlCl(NH2)2 → Al(NH2)2⁺ + Cl + 2 e⁻ (X = Cl)", "ωB97M-V": 11.83, "PBE0-D3(BJ)": 11.83, "r²SCAN-D4": 11.93, "B2GP-PLYP-D3(BJ)": 11.8, "CCSD(T)": 11.89}, {"member": "e⁻ + Al(NH2)3 → Al(NH2)2⁺ + NH2 + 2 e⁻ (X = NH2, amido)", "ωB97M-V": 11.17, "PBE0-D3(BJ)": 11.09, "r²SCAN-D4": 11.09, "B2GP-PLYP-D3(BJ)": 11.16, "CCSD(T)": 11.25}], "agreement": {"margin": 0.05, "all methods": {"on_each_member's_sign": {"agree": 5, "disagree": 0}, "on_each_pair's_order": {"agree": 9, "disagree": 0, "too_close_to_tell": 1}}, "PBE0-D3(BJ) against ωB97M-V": {"on_each_member's_sign": {"agree": 5, "disagree": 0}, "on_each_pair's_order": {"agree": 9, "disagree": 0, "too_close_to_tell": 1}, "mean_difference": -0.058, "mean_absolute_difference_as_percent_of_the_mean_size": 0.5, "mean_absolute_difference_in_changes_between_members_as_percent_of_their_mean_size": 3.0}, "r²SCAN-D4 against ωB97M-V": {"on_each_member's_sign": {"agree": 5, "disagree": 0}, "on_each_pair's_order": {"agree": 10, "disagree": 0}, "mean_difference": -0.004, "mean_absolute_difference_as_percent_of_the_mean_size": 0.7, "mean_absolute_difference_in_changes_between_members_as_percent_of_their_mean_size": 7.9}, "B2GP-PLYP-D3(BJ) against ωB97M-V": {"on_each_member's_sign": {"agree": 5, "disagree": 0}, "on_each_pair's_order": {"agree": 10, "disagree": 0}, "mean_difference": -0.026, "mean_absolute_difference_as_percent_of_the_mean_size": 0.3, "mean_absolute_difference_in_changes_between_members_as_percent_of_their_mean_size": 3.0}, "CCSD(T) against ωB97M-V": {"on_each_member's_sign": {"agree": 5, "disagree": 0}, "on_each_pair's_order": {"agree": 10, "disagree": 0}, "mean_difference": 0.082, "mean_absolute_difference_as_percent_of_the_mean_size": 0.7, "mean_absolute_difference_in_changes_between_members_as_percent_of_their_mean_size": 3.0}}}, {"quantity": "the threshold at 0 K of dissociative attachment, with the electron on what remains, in eV", "methods_and_checks": ["A threshold is the least energy that an electron has to bring for the parts at rest, with no barrier or resonance calculated, and a negative one means that the step gives out energy. Single points in PySCF, in a triple-zeta basis with diffuse functions (quadruple zeta for CCSD(T)), on ωB97X-D3(BJ) structures, with a shared spin–orbit shift and, unless the value is vertical, zero-point energy. A member may never have been made. Each ion has the lowest form that any start reached. Other isomers weren't searched for, and may lie lower. Thresholds of attachment aren't checked against measurements."], "members": [{"member": "e⁻ + AlH(NH2)2 → Al(NH2)2⁻ + H (X = H)", "ωB97M-V": 2.7, "PBE0-D3(BJ)": 2.57, "r²SCAN-D4": 2.67, "B2GP-PLYP-D3(BJ)": 2.69, "CCSD(T)": 2.64}, {"member": "e⁻ + AlMe(NH2)2 → Al(NH2)2⁻ + CH3 (X = Me)", "ωB97M-V": 2.65, "PBE0-D3(BJ)": 2.55, "r²SCAN-D4": 2.47, "B2GP-PLYP-D3(BJ)": 2.6, "CCSD(T)": 2.54}, {"member": "e⁻ + AlF(NH2)2 → Al(NH2)2⁻ + F (X = F)", "ωB97M-V": 5.83, "PBE0-D3(BJ)": 5.67, "r²SCAN-D4": 5.86, "B2GP-PLYP-D3(BJ)": 5.89, "CCSD(T)": 5.83}, {"member": "e⁻ + AlCl(NH2)2 → Al(NH2)2⁻ + Cl (X = Cl)", "ωB97M-V": 4.24, "PBE0-D3(BJ)": 4.17, "r²SCAN-D4": 4.29, "B2GP-PLYP-D3(BJ)": 4.24, "CCSD(T)": 4.15}, {"member": "e⁻ + Al(NH2)3 → Al(NH2)2⁻ + NH2 (X = NH2, amido)", "ωB97M-V": 3.58, "PBE0-D3(BJ)": 3.44, "r²SCAN-D4": 3.45, "B2GP-PLYP-D3(BJ)": 3.6, "CCSD(T)": 3.51}], "agreement": {"margin": 0.05, "all methods": {"on_each_member's_sign": {"agree": 5, "disagree": 0}, "on_each_pair's_order": {"agree": 9, "disagree": 0, "too_close_to_tell": 1}}, "PBE0-D3(BJ) against ωB97M-V": {"on_each_member's_sign": {"agree": 5, "disagree": 0}, "on_each_pair's_order": {"agree": 9, "disagree": 0, "too_close_to_tell": 1}, "mean_difference": -0.12, "mean_absolute_difference_as_percent_of_the_mean_size": 3.2, "mean_absolute_difference_in_changes_between_members_as_percent_of_their_mean_size": 2.8}, "r²SCAN-D4 against ωB97M-V": {"on_each_member's_sign": {"agree": 5, "disagree": 0}, "on_each_pair's_order": {"agree": 9, "disagree": 0, "too_close_to_tell": 1}, "mean_difference": -0.052, "mean_absolute_difference_as_percent_of_the_mean_size": 2.2, "mean_absolute_difference_in_changes_between_members_as_percent_of_their_mean_size": 7.8}, "B2GP-PLYP-D3(BJ) against ωB97M-V": {"on_each_member's_sign": {"agree": 5, "disagree": 0}, "on_each_pair's_order": {"agree": 9, "disagree": 0, "too_close_to_tell": 1}, "mean_difference": 0.004, "mean_absolute_difference_as_percent_of_the_mean_size": 0.7, "mean_absolute_difference_in_changes_between_members_as_percent_of_their_mean_size": 3.2}, "CCSD(T) against ωB97M-V": {"on_each_member's_sign": {"agree": 5, "disagree": 0}, "on_each_pair's_order": {"agree": 9, "disagree": 0, "too_close_to_tell": 1}, "mean_difference": -0.066, "mean_absolute_difference_as_percent_of_the_mean_size": 1.7, "mean_absolute_difference_in_changes_between_members_as_percent_of_their_mean_size": 3.2}}}]}